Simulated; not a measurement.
{"formula": "C11H20N2O3", "space_group": "P1", "property": "Bader charges", "method": {"name": "r²SCAN+rVV10, with Bader's analysis of the density", "program": "our DFT code", "known_error": "In our tests on over 100 crystals, our DFT code's and VASP's mean charges of an element differed by 0.01 e in the median, and by about 0.3 e at most, in perchlorates, where our DFT code's match a calculation with all the electrons."}, "notes": ["Sites are numbered by element in the order of the structure's list, and are given only where an element's atoms differ by 0.05 e or more.", "A Bader charge is not an oxidation state: in a salt it's usually smaller, and in an alloy it also counts how the atoms share the space.", "Our own script averages the atoms' charges, and gives any maximum of the density on a bond between two like atoms of a non-metal or metalloid to those atoms.", "The remaining notes are on the crystal's structure and ground state.", "In a crystal of molecules, the gap in r²SCAN+rVV10 was typically 35 to 45% narrower than by G₀W₀ in our tests."], "structure": {"cell": {"a": 5.873, "b": 6.863, "c": 7.67, "alpha": 89.38, "beta": 98.74, "gamma": 107.97}, "sites": [["C", "1a", 0, 0, 0], ["C", "1a", 0.015, 0.848, 0.8643], ["C", "1a", 0.0537, 0.6678, 0.4796], ["C", "1a", 0.1666, 0.3528, 0.1381], ["C", "1a", 0.2257, 0.1875, 0.0395], ["C", "1a", 0.4376, 0.132, 0.1448], ["C", "1a", 0.5506, 0.4189, 0.6029], ["C", "1a", 0.6395, 0.2324, 0.6459], ["C", "1a", 0.7238, 0.8307, 0.4069], ["C", "1a", 0.7984, 0.6557, 0.8395], ["C", "1a", 0.8771, 0.7547, 0.5523], ["H", "1a", 0.0153, 0.3943, 0.064], ["H", "1a", 0.1165, 0.2991, 0.2663], ["H", "1a", 0.1783, 0.6311, 0.5855], ["H", "1a", 0.1565, 0.7785, 0.3948], ["H", "1a", 0.1782, 0.8013, 0.8992], ["H", "1a", 0.1946, 0.9959, 0.6597], ["H", "1a", 0.2793, 0.2503, 0.9147], ["H", "1a", 0.3235, 0.4909, 0.1615], ["H", "1a", 0.3958, 0.0808, 0.2754], ["H", "1a", 0.3865, 0.4002, 0.6605], ["H", "1a", 0.4798, 0.0094, 0.0796], ["H", "1a", 0.5017, 0.4198, 0.4597], ["H", "1a", 0.6009, 0.2647, 0.1621], ["H", "1a", 0.5781, 0.8664, 0.4585], ["H", "1a", 0.6519, 0.7176, 0.2974], ["H", "1a", 0.8365, 0.9704, 0.3555], ["H", "1a", 0.8404, 0.0481, 0.9545], ["H", "1a", 0.9312, 0.0488, 0.6744], ["H", "1a", 0.9669, 0.9156, 0.1201], ["H", "1a", 0.9533, 0.5279, 0.4012], ["O", "1a", 0.4797, 0.0626, 0.6543], ["O", "1a", 0.7045, 0.5562, 0.9573], ["O", "1a", 0.8628, 0.2598, 0.6634], ["N", "1a", 0.0139, 0.9296, 0.6835], ["N", "1a", 0.7287, 0.6119, 0.6647]], "relaxed_in": "r²SCAN+rVV10", "starting_structure": "a measured one from the Crystallography Open Database"}, "values": {"mean_charges_e": {"C": 0.42, "H": 0.08, "O": -1.27, "N": -1.21}, "charges_of_unlike_sites_e": {"C1": 0.02, "C2": 0.28, "C3": -0.02, "C4": -0.03, "C5": 0.08, "C6": -0.03, "C7": 0.35, "C8": 1.77, "C9": -0.04, "C10": 1.55, "C11": 0.66, "H1": 0.04, "H2": -0.02, "H3": 0.04, "H4": 0.02, "H5": 0.06, "H6": 0.54, "H7": 0.01, "H8": 0.0, "H9": -0.01, "H10": 0.07, "H11": 0.0, "H12": 0.07, "H13": 0.03, "H14": 0.08, "H15": 0.04, "H16": 0.03, "H17": 0.03, "H18": 0.54, "H19": 0.02, "H20": 0.05, "O1": -1.29, "O2": -1.24, "O3": -1.27, "N1": -1.15, "N2": -1.28}, "mean_basin_volumes_Å3": {"C": 7.6, "H": 6.2, "O": 18.1, "N": 10.6}}, "ground_state": {"method": "r²SCAN+rVV10", "program": "our DFT code", "energy_above_hull_meV_per_atom": 101, "magnetic_order": "none"}, "notes_on_the_results": {"notes": ["The basins leave out 2% of the cell, where the density is under 0.001 electrons per bohr³.", "The remaining notes are on the crystal's structure and ground state.", "Its volume ends 7% smaller than in the measured structure from which it began. The calculation leaves out thermal and zero-point expansion."]}, "run_times": {"this_property": ["Our DFT code, r²SCAN+rVV10 single point with Bader charges (36 atoms, 160 k-points): 29 s on 16 vCPUs (AMD EPYC)."]}}